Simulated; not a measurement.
{"material": "bilayer CrGeTe₃", "family": "van der Waals bilayers", "design": {"layer": "CrGeTe3"}, "joint": "bilayer CrGeTe₃", "method": "Two layers in vacuum, at 0 K, with their atoms and lattice relaxed in r²SCAN+rVV10 (PAW, 500 eV, and 700 eV for the lattice). They are also pressed up to 1.2 Å closer and relaxed again, and the lower minimum is kept. Stiffnesses are those between the layers' centres of mass, with each plane of atoms free to move as a whole, and that for shear is the mean of two directions. The parted layers keep the joint's lattice. Where a crystal has two unlike gaps that alternate, only one is calculated. Band gaps are found on a k-mesh, where any spin–orbit shift is r²SCAN's, and any shift to HSE06 is interpolated from a mesh that may be coarser. Energies and forces have no spin–orbit coupling or dipole correction. No other stacking, magnetic order or charge-density wave is sought.", "check_against_measurements": {"summary": "Against the shear modes of few-layer graphene, hBN and 18 stacks of chalcogenides, measured by Raman scattering or pump and probe, the mean shear stiffness was 38% off in a change between two of them, and it met the check's bar only without Bi₂Te₃ (Zhao et al., 2014), which had been set aside beforehand. It was too low in every case, and by 26 to 62% in the tellurides, among them MnBi₂Te₄ (Bartram et al., 2022), the only magnet or ternary, and one crystal's softer direction was threefold off (Froehlicher et al., 2017). Against breathing modes the normal stiffness was too low in 17 of 20 crystals, and most of its error is from Bi₂Te₃ and MnBi₂Te₄, whose measurements others contradict. The gap was 0.15 Å wider on average than 26 bulk crystals' (Crystallography Open Database), or 0.08 Å without the four whose outermost atoms are pnictogens. The work of separation missed its bar, and at 0.19 J/m² off in a change did no better than predicting none.", "properties": {"shear stiffness": {"bar": "met", "least_change_taken_as_resolved": "40%"}, "normal stiffness": {"bar": "missed, with an error in a change of 76% on all 20 crystals, against a bar of 28%, and 104% for predicting no change", "least_change_taken_as_resolved": "80%"}, "gap between the layers": {"bar": "missed, with an error in a change of 0.33 Å, against a bar of 0.15, and 0.64 for predicting no change", "least_change_taken_as_resolved": "0.35 Å"}}, "failed": {"work of separation": "an error in a change of 0.19 J/m², against a bar of 0.10 and 0.19 for predicting no change"}}, "start": "The layers began as they lie in a measured crystal (the Crystallography Open Database's entry 1543733; Carteaux et al., Journal of Physics: Condensed Matter 7, 69, 1995). Their gap began at 3.34 Å. Once relaxed, they were pressed 1.2 Å closer and relaxed again, which led to the same energy, within 0.002 J/m².", "spins": "The spins began parallel. The cell's moment is 12.00 μB.", "k_mesh": [9, 9], "values": {"normal_stiffness_GPa_per_nm": 42.6, "breathing_mode_per_cm": 24.1, "breathing_mode_share_of_rigid_motion": 1.0, "shear_stiffness_GPa_per_nm": 13.2, "shear_modes_per_cm": [13.4, 13.4], "gap_between_outermost_nuclei_angstrom": 3.508, "nearest_atoms": "Te–Te", "nearest_distance_angstrom": 4.13, "work_of_separation_J_per_m2": 0.282, "rigid_pull_angstrom_and_J_per_m2": [[-0.3595, 0.0399], [-0.1795, 0.0085], [0.0005, 0.0], [0.1805, 0.0063], [0.3605, 0.0215], [0.5405, 0.0416], [0.7205, 0.0636], [0.9005, 0.0858], [1.0805, 0.1069]], "one_layer_as_it_lies_in_the_joint": {"method": "HSE06 without spin–orbit coupling", "band_gap_eV": 1.1}, "bilayer": {"method": "HSE06 without spin–orbit coupling", "band_gap_eV": 1.0}}, "structure_before_relaxing": {"lattice_angstrom": [[6.809, 0.0, 0.0], [-3.4045, 5.8968, 0.0], [0.0, 0.0, 25.92]], "symbols": ["Cr", "Te", "Te", "Te", "Te", "Te", "Te", "Ge", "Cr", "Ge", "Cr", "Te", "Te", "Te", "Te", "Te", "Te", "Ge", "Cr", "Ge"], "positions_angstrom": [[0.0, 0.0, 9.617], [1.222, 1.771, 7.813], [5.549, 1.793, 11.292], [4.327, 3.953, 7.813], [2.183, 0.194, 11.292], [2.482, 3.909, 11.292], [4.664, 0.173, 7.813], [0.0, 3.931, 8.346], [3.404, 1.966, 9.489], [0.0, 3.931, 10.759], [3.404, 1.966, 16.431], [4.626, 3.737, 14.628], [2.145, 3.759, 18.107], [4.327, 0.022, 14.628], [-1.222, 2.16, 18.107], [-0.923, 5.875, 18.107], [1.26, 2.138, 14.628], [0.0, 0.0, 15.161], [0.0, 3.931, 16.303], [0.0, 0.0, 17.574]], "layer": [0, 0, 0, 0, 0, 0, 0, 0, 0, 0, 1, 1, 1, 1, 1, 1, 1, 1, 1, 1]}, "structure": {"lattice_angstrom": [[6.8627, 0.0, 0.0], [-3.4314, 5.9433, 0.0], [0.0, 0.0, 25.92]], "symbols": ["Cr", "Te", "Te", "Te", "Te", "Te", "Te", "Ge", "Cr", "Ge", "Cr", "Te", "Te", "Te", "Te", "Te", "Te", "Ge", "Cr", "Ge"], "positions_angstrom": [[0.0, 0.0, 9.467], [1.27, 1.774, 7.748], [5.606, 1.763, 11.206], [4.333, 3.956, 7.748], [2.156, 0.207, 11.206], [2.533, 3.973, 11.206], [4.691, 0.213, 7.748], [0.0, 3.962, 8.299], [3.431, 1.981, 9.485], [0.0, 3.962, 10.678], [3.431, 1.981, 16.435], [4.707, 3.755, 14.714], [2.171, 3.749, 18.171], [4.33, -0.011, 14.714], [-1.27, 2.188, 18.171], [-0.901, 5.949, 18.171], [1.257, 2.199, 14.714], [0.0, 0.0, 15.242], [0.0, 3.962, 16.452], [0.0, 0.0, 17.62]], "layer": [0, 0, 0, 0, 0, 0, 0, 0, 0, 0, 1, 1, 1, 1, 1, 1, 1, 1, 1, 1]}, "run_times": ["r²SCAN+rVV10 relaxation of the lattice in the DFT code, 2 runs (20 atoms): 429 to 440 s each on 16 vCPUs (AMD EPYC).", "r²SCAN+rVV10 relaxation, 3 runs (10 to 20 atoms): 34 to 96 s each on 16 vCPUs (AMD EPYC).", "r²SCAN+rVV10 single points, 66 runs (20 atoms): 29 to 331 s each on 16 vCPUs (AMD EPYC, Intel Xeon).", "r²SCAN+rVV10 band edges, 4 runs (10 to 20 atoms): 21 to 97 s each on 16 vCPUs (AMD EPYC, Intel Xeon).", "HSE06 band edges, 2 runs (10 to 20 atoms): 246 to 694 s each on 16 vCPUs (AMD EPYC)."]}